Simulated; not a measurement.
{"formula": "CdZn4Te4Se", "space_group": "Imm2", "property": "core-level shift in X-ray photoemission", "of": {"line": "Cd 3d", "reference": "cadmium, in space group 194"}, "method": {"name": "r²SCAN without spin–orbit coupling, with a core electron taken out of one atom in a supercell of 80 atoms, and the valence electrons relaxed (ΔSCF). Our own script subtracts the reference crystal's result", "program": "VASP 6.6.1, with our DFT code and pydefect 0.10.1 for a charged supercell's images", "known_error": "In our tests on 31 lines of mostly covalent crystals with a gap and no oxygen or halogen, it missed the measured shifts by 0.3 eV on average, usually too high, and by about 0.9 in diamond, AlN and ZnS, while in ionic oxides most shifts were about 1 eV too high."}, "notes": ["The hole leaves the supercell charged. The screening part includes a correction of +0.16 eV for its periodic images, with the electrons' permittivity of 7.5 to 7.6 that our DFT code gives in r²SCAN.", "Counted from the valence band's top, as the known error's measurements of such crystals are too, a shift tells as much of that top as of the atom's charge. Counted from the Fermi level, as most spectra are, the line would lie higher by up to that top's real distance from the conduction band. The top is r²SCAN's, whose error differs between kinds of state, so a small shift between two crystals with unlike tops may be the functional's.", "If the valence band's top is mainly of the p states of Te, spin–orbit coupling would raise it, and the shift with it, by tenths of an eV.", "A positive shift is a higher binding energy than the reference's. The initial-state part is from the level's depth in the ground state, and the screening part is positive where the hole is screened less well than in the reference. Satellites, vibrations and surfaces are left out.", "The level's depth is from the crystal's own cell, and the screening part from two runs of the supercell with the same settings, with the hole and without. There the hole's atom is a species of its own, and the others may have softer PAW files.", "The reference was calculated at its measured structure.", "The remaining notes are on the crystal's structure and ground state.", "The gap in r²SCAN+rVV10 is typically 20 to 30% too narrow, by our tests.", "With spin–orbit coupling a gap in r²SCAN+rVV10 is usually too narrow, so it needn't be nearer the real one than the gap without."], "values": {"binding_energy_from_the_valence_band_top_eV": 404.77, "binding_energy_shift_eV": -0.43, "initial_state_part_eV": -1.3, "screening_part_eV": 0.87, "counted_from": "the valence band's top", "reference_counted_from": "the Fermi level"}, "structure": {"cell": {"a": 4.304, "b": 21.417, "c": 6.097}, "sites": [["Cd", "2a", 0, 0, 0], ["Zn", "4d", 0, 0.2029, 0.0334], ["Zn", "4d", 0, 0.4032, 0.0313], ["Te", "4d", 0, 0.1029, 0.2845], ["Te", "4d", 0, 0.3027, 0.2844], ["Se", "2b", 0, 0.5, 0.2459]], "relaxed_in": "r²SCAN+rVV10", "starting_structure": "a calculated one, made by putting other elements into a structure from the Materials Project or the Crystallography Open Database and relaxing it with the learned potential PET-OMat"}, "ground_state": {"method": "r²SCAN+rVV10", "program": "our DFT code", "energy_above_hull_meV_per_atom": 13, "magnetic_order": "none"}, "run_times": {"this_property": ["Our DFT code, r²SCAN DFPT permittivity and Born charges with their ground state (10 atoms, 60 k-points, 405-point k-mesh for the density and further k-points of its own for the field's response): 1.7 min on 16 vCPUs (AMD EPYC).", "pydefect, image-charge correction: 2 s on 4 vCPUs (AMD EPYC).", "Its runs, timed or not, include those on its reference."]}}